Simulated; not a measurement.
{"property": "capture of carriers at a defect's level", "host": "cubic BN", "formula": "BN", "space_group": "F-43m", "defect": "N on a site of B", "symbol": "N_B", "level": "(+1/0)", "series": ["Capture at the levels of N_B in cubic BN", "Capture at the (+1/0) level of N_B in cubic BN, alone and with a neighbouring defect", "Capture at the (+1/0) level of defects on a site of B in cubic BN", "Capture at the (+1/0) level of N on a cation's site, in several hosts"], "method": "Every value is calculated by DFT, and not measured, in our plane-wave PAW DFT code. Each is under its method's name: the screened hybrid HSE06; DD-r²SCAN, which is r²SCAN with a share of 1/ε∞ = 0.224 of unscreened exact exchange; the middle-range hybrid HISS; or plain r²SCAN, whose gap is too narrow. The cell has 216 sites, on r²SCAN's lattice, with one mean-value k-point and smooth cutoffs centred on 480 eV (HSE06 and HISS) and 510 eV (DD-r²SCAN and r²SCAN). Each charge's start came from a search of many sites, shapes and spins in r²SCAN and HSE06. HSE06 relaxed those starts. To find two states that a downhill path joins, one charge's structure is then given the other charge and relaxed. Each method relaxed both states at those spins, and followed each along the line through the minima, with closed shells kept unpolarised. Lower electronic states were searched for at both minima's structures, and not at the other points. The points take a looser SCF tolerance than the default, which moved a test's energy by under 0.2 meV. Where the carrier leaves its orbital on the defect, the difference of the two curves is extended as a straight line. Levels have Kumagai and Oba's correction (Phys. Rev. B 89, 195205), and count from that method's own band edges. The ions beyond the cell are added, as a second vibration that a point charge displaces, to the relaxation energies, Huang–Rhys factors, light, barriers and cross-sections. Cross-sections follow Alkauskas, Yan and Van de Walle (Phys. Rev. B 90, 075202), on each method's anharmonic curves. All take HSE06's electron–phonon coupling with the bands within 26 meV of the edge, uncorrected for the cell's charge, and a point charge's Sommerfeld factor at HSE06's harmonic mean mass. That analysis is by our own code. There is no spin–orbit coupling, dispersion term, vibrational entropy or narrowing of the gap by vibrations.", "lab_check": {"result": "This kind missed most of the marks that were set before it was compared with measurements. Only its levels passed. The figures are HSE06's, mostly for Si, Ge and GaN, and no gate oxide or silicon nitride was checked.", "levels": "Passed in HSE06 and DD-r²SCAN, and missed in the other two. 55 of 57 were found, and missed by 0.13 eV on average (10% of the gap), and by up to 0.67. DD-r²SCAN's missed by 0.13, HISS's by 0.18 and r²SCAN's by 0.28. Differences within a host missed by 0.14 eV, which is 90% of their mean size, though those over 0.2 eV had the right sign in 93% of pairs. The only three in oxides (Ga₂O₃ and ZnO) were all about 0.4 eV too shallow (34 to 71% of their depth). HSE06's gaps of GaN and AlN are 8% too narrow, and the other hybrids' 5 to 16% too wide. Oxides' gaps may be further off.", "relaxation_energies": "Missed. 20 were too large by 0.17 eV on average (53% of the measured mean), as an offset and not a factor, and the other hybrids' were larger still. In GaN about 0.07 eV of that comes from how the measured ones are defined. Changes within a host were good to 28%, and those over 0.1 eV had the right sign in 96% of pairs. Ten phonon energies were 37% too low, largely as they leave out the ions beyond the cell.", "light": "Missed. All 16 energies were too low, by 0.45 eV on average (17%; DD-r²SCAN's missed by 12% and HISS's by 11%) and by up to 1.3 in ZnO, though changes over 0.2 eV within a host all had the right sign. Ten widths in GaN were within 11% on average, but their order was unreliable.", "cross_sections": "Missed badly. 30 of 44 got a value. The 16 that release under three times their relaxation energy were off by a median factor of 10, and by up to 10⁵. The other 14 were off by a median factor of about 6,000, and by up to 10¹⁰ or more, nearly all too low, as were all 7 at attractive centres.", "barriers": "Missed. The cross-sections' own had a value for only 11, which missed by 0.02 eV on average, or as much as their size. Of the 16 classical barriers on the curves, 8 were under 0.1 eV, and the rest were 0.12 to 2.3 eV. So a high barrier or a small cross-section here doesn't show that the real capture is slow."}, "known_error": "A random sample, of 69 levels of 25 defects, was repeated in HSE06 in a cell about twice as large, at one k-point. In gaps over 2 eV the levels moved by 0.3% of the gap on average, the relaxation energies by 1.5% of their mean and the barriers by 5% of theirs. In narrower gaps those were 1.3%, 7% and 27%, the last mostly in a few cases. Cross-sections typically moved under twofold, but at worst by over 10⁵ (in Ge). By the later, fuller set of those repeats, about one in nine distances between the minima, and one in seven Huang–Rhys factors, moved by 10% or more. Searching 26 crossings in all coordinates changed their barriers by about 20% of their mean, and lowered 5 by over 0.1 eV. In a small cell, VASP's HSE06 repeated 172 sums of the two relaxation energies to 0.3% of their mean in the wider gaps, and to 0.5% in the narrower. In one more it ended in another electronic state, and was 55% higher. A barrier that rests on an extended curve is rough. Searching 47 defects again, with three times the random moves, found a state that was over 0.1 eV lower at 5 of their 154 stable charges (3%), all in oxides.", "definitions": "Q is the mass-weighted distance along the straight line from the higher charge's minimum (x = 0) to the lower's (x = 1). A charge's relaxation energy is its energy at the other's structure above its own minimum. Its phonon energy is from the cell's curvature along Q about that minimum, and its Huang–Rhys factor counts the phonons in its relaxation. A barrier on the curves is the least classical energy at which the two states meet, with the carrier at its band's edge. Tunnelling or a crossing off the line can make a real activation energy far lower, and a repulsive centre's field adds to it. Marcus's is (released − λ)²/4λ, for the mean relaxation energy λ, where the two are within twofold. A capture is inverted if it releases more than the final charge's relaxation energy. Light's energies are vertical ones, between the level and that band's edge. They're given where they lie in the gap and both charges keep the carrier on the defect, and don't show that it glows. A width is at half height, for a Gaussian. It takes one vibration along the line for all those in the cell, and so is narrower than they would give wherever soft and stiff ones both take part. A cross-section is for direct capture by many phonons alone, into one final structure, and is the coefficient over √(3kT/m), with the density-of-states mass. It leaves out capture through excited or hydrogen-like states, other vibrations, Auger capture and light, so a real one can be far larger. The carrier is taken to be in its band, though many oxides trap holes by themselves. A host's atom between the sites, with an empty site beside it, has sometimes just swung aside by about 1 Å, with its bonds whole. A small v is a vacancy.", "notes_with_values_in_HSE06_unless_they_name_another_method": ["Some of these results are doubtful; see the notes after them."], "band_gap_eV": {"HSE06": 5.79, "DD-r²SCAN": 6.68, "HISS": 6.65, "r²SCAN": 5.0}, "level_above_valence_band_eV": {"HSE06": 2.8, "DD-r²SCAN": 3.25, "HISS": 3.16, "r²SCAN": 2.35}, "distance_between_the_minima_u½Å": {"HSE06": 0.98, "DD-r²SCAN": 0.98, "HISS": 0.98, "r²SCAN": 0.97}, "longest_move_of_an_atom_Å": {"HSE06": 0.23, "DD-r²SCAN": 0.23, "HISS": 0.23, "r²SCAN": 0.23}, "part_of_each_relaxation_energy_from_ions_beyond_the_cell_eV": 0.15, "states": [{"charge": 1, "net_spin_μB": 1, "structure_in_HSE06": "One N lies on a 4-fold site of B, with 3 N at 1.46 Å.", "relaxation_energy_eV": {"HSE06": 0.98, "DD-r²SCAN": 1.03, "HISS": 1.06, "r²SCAN": 0.94}, "phonon_energy_meV": {"HSE06": 92, "DD-r²SCAN": 94, "HISS": 96, "r²SCAN": 90}, "Huang_Rhys_factor": {"HSE06": 10.0, "DD-r²SCAN": 10.0, "HISS": 10.0, "r²SCAN": 9.7}}, {"charge": 0, "net_spin_μB": 0, "structure_in_HSE06": "One N lies 0.46 Å from a 4-fold site of B, with 3 N at 1.43 Å.", "relaxation_energy_eV": {"HSE06": 0.94, "DD-r²SCAN": 0.99, "HISS": 1.03, "r²SCAN": 0.89}, "phonon_energy_meV": {"HSE06": 78, "DD-r²SCAN": 80, "HISS": 83, "r²SCAN": 77}, "Huang_Rhys_factor": {"HSE06": 11.0, "DD-r²SCAN": 11.0, "HISS": 12.0, "r²SCAN": 11.0}}], "electron_capture": {"reaction": "N_B(+1) + e⁻ → N_B(0)", "centre": "attractive", "energy_released_eV": {"HSE06": 2.99, "DD-r²SCAN": 3.42, "HISS": 3.5, "r²SCAN": 2.65}, "barrier_rests_on_an_extended_curve_in": "HSE06, DD-r²SCAN, HISS and r²SCAN", "barrier_on_the_curves_eV": {"r²SCAN": "1.0 to 1.7, by where the extension begins"}, "Marcus's_barrier_eV": {"HSE06": 1.07, "DD-r²SCAN": 1.44, "HISS": 1.43, "r²SCAN": 0.82}, "emitted_light_eV": {"HSE06": 2.05, "DD-r²SCAN": 2.43, "HISS": 2.46, "r²SCAN": 1.76}, "its_width_at_0_K_eV": {"HSE06": 0.71, "DD-r²SCAN": 0.73, "HISS": 0.76, "r²SCAN": 0.68}, "absorbed_light_that_frees_the_carrier_eV": {"HSE06": 3.98, "DD-r²SCAN": 4.46, "HISS": 4.56, "r²SCAN": 3.58}, "doubts_on_the_cross_section": "In HSE06 the capture releases over three times its relaxation energy, where one vibration gives far too little, and other routes usually take over. With the coupling at N_B(+1) instead, HSE06 gives 2.8e-23 cm². An attractive centre often captures much faster through its hydrogen-like states.", "direct_multiphonon_cross_section_at_300_K_cm²": {"HSE06": 4.9e-21, "DD-r²SCAN": 7.7e-23, "HISS": 2.9e-22}, "its_range_among_the_hybrids_in_decades": 1.8, "in_HSE06": {"coupling_eV_per_u½Å": 0.02, "coupling_taken_at": "N_B(0)", "Sommerfeld_factor_at_300_K": 14.0, "coefficient_at_300_K_cm³_per_s": 8.9e-14, "cross_section_cm²": {"150 K": 8e-21, "450 K": 5.6e-21}, "its_activation_energy_near_300_K_eV": -0.01}}, "hole_capture": {"reaction": "N_B(0) + h⁺ → N_B(+1)", "centre": "neutral", "energy_released_eV": {"HSE06": 2.8, "DD-r²SCAN": 3.25, "HISS": 3.16, "r²SCAN": 2.35}, "barrier_rests_on_an_extended_curve_in": "HSE06", "Marcus's_barrier_eV": {"HSE06": 0.87, "DD-r²SCAN": 1.24, "HISS": 1.06, "r²SCAN": 0.56}, "emitted_light_eV": {"HSE06": 1.81, "DD-r²SCAN": 2.22, "HISS": 2.09, "r²SCAN": 1.41}, "its_width_at_0_K_eV": {"HSE06": 0.71, "DD-r²SCAN": 0.73, "HISS": 0.74, "r²SCAN": 0.69}, "absorbed_light_that_frees_the_carrier_eV": {"HSE06": 3.74, "DD-r²SCAN": 4.25, "HISS": 4.19, "r²SCAN": 3.24}, "doubts_on_the_cross_section": "With the coupling at N_B(0) instead, HSE06 gives 3.1e-23 cm².", "direct_multiphonon_cross_section_at_300_K_cm²": {"HSE06": 6e-22, "DD-r²SCAN": 7.7e-24, "HISS": 5e-23, "r²SCAN": 2.3e-20}, "its_range_among_the_hybrids_in_decades": 1.9, "in_HSE06": {"coupling_eV_per_u½Å": 0.0052, "coupling_taken_at": "N_B(+1)", "Sommerfeld_factor_at_300_K": 1.0, "coefficient_at_300_K_cm³_per_s": 6.9e-15, "cross_section_cm²": {"150 K": 5.6e-22, "450 K": 1.1e-21}, "its_activation_energy_near_300_K_eV": 0.02}}, "agreement_between_methods": {"the_level_lies": {"in the gap's lower half": "HSE06, DD-r²SCAN, HISS and r²SCAN"}, "the_lower_barrier_on_the_curves_is": {"the hole's": "HSE06, DD-r²SCAN and HISS"}, "the_electron's_capture_is": {"inverted": "HSE06, DD-r²SCAN, HISS and r²SCAN"}, "the_hole's_capture_is": {"inverted": "HSE06, DD-r²SCAN, HISS and r²SCAN"}, "range_of_λ_among_the_hybrids_as_percent_of_its_mean": 8}, "atoms_in_HSE06": {"orbital_that_takes_the_carrier": "By Löwdin's projections at x = 0.5 and one k-point, which can make like atoms differ, it has 47% on N5 (mostly p) and 29% on N1 (mostly p), and 2% on the half of the atoms that is furthest from the defect.", "bonds_and_near_distances_that_change_most_Å_from_+1_to_0": ["N1–N5 2.03 → 2.26", "B2–N5 1.510 → 1.461", "N5–B3 1.510 → 1.461", "B1–N5 1.510 → 1.462", "N2–N1 1.455 → 1.430", "N3–N1 1.455 → 1.430", "N4–N1 1.455 → 1.431"], "columns": "atom | place at x = 0, in Å from the defect's middle | move to x = 1, in Å | moments at x = 0 and 1, in μB | Bader charges likewise", "nearest_atoms": ["N1 | 0.00 0.00 0.00 | -0.13 -0.13 -0.14 | 0.27 0.00 | -0.02 -0.13", "N2 | 0.95 -0.78 -0.78 | 0.00 -0.02 -0.02 | 0.01 0.00 | -1.42 -1.45", "N3 | -0.78 0.95 -0.78 | -0.02 0.00 -0.02 | 0.01 0.00 | -1.42 -1.45", "N4 | -0.78 -0.78 0.95 | -0.02 -0.02 0.00 | 0.01 0.00 | -1.42 -1.45", "N5 | 1.17 1.17 1.17 | 0.00 0.00 0.00 | 0.48 0.00 | -1.80 -2.26", "B1 | 1.96 1.96 0.15 | -0.02 -0.02 0.04 | 0.02 0.00 | 2.25 2.25", "B2 | 0.15 1.96 1.96 | 0.04 -0.02 -0.02 | 0.02 0.00 | 2.25 2.25", "B3 | 1.96 0.15 1.96 | -0.02 0.04 -0.02 | 0.02 0.00 | 2.25 2.25"]}, "curves_in_HSE06": {"columns": "x | Q in u½Å | the cell's energy in eV above its own minimum, of N_B(+1) | of N_B(0). Brackets mark a point that the curve leaves out, as one charge's electrons are changing their state there or before it, and a dash one that wasn't obtained.", "points": ["-1.56 | -1.53 | 2.533 | (4.858)", "-1.14 | -1.12 | 1.392 | (3.648)", "-0.76 | -0.74 | 0.610 | 2.553", "-0.39 | -0.38 | 0.155 | 1.581", "0.00 | 0.00 | 0.000 | 0.790", "0.25 | 0.24 | 0.059 | 0.431", "0.50 | 0.49 | 0.226 | 0.185", "0.75 | 0.73 | 0.489 | 0.045", "1.00 | 0.98 | 0.835 | 0.000", "1.44 | 1.41 | 1.612 | 0.128", "1.96 | 1.91 | 2.777 | 0.596", "2.47 | 2.41 | (4.156) | 1.423", "2.96 | 2.89 | (5.548) | 2.636"]}, "host_crystal": {"primitive_cell_Å": ["1.8049 -1.8049 0.0000", "-1.8049 0.0000 -1.8049", "1.8049 1.8049 0.0000"], "supercell_matrix": [[-3, 0, 3], [-3, 0, -3], [-3, -6, -3]], "nearest_image_Å": 10.8, "means_over_directions_in_r²SCAN": {"optical_permittivity": 4.46, "static_permittivity": 6.93, "mean_longitudinal_optical_phonon_meV": 161}, "masses_of_one_band_and_valley_in_HSE06": {"electron": {"density_of_states": 0.41, "harmonic_mean": 0.37}, "hole": {"density_of_states": 1.0, "harmonic_mean": 0.49}}}, "notes_on_the_results": {"notes_with_values_in_HSE06_unless_they_name_another_method": ["In r²SCAN the range of the electron's barrier includes an extension from a point at which two orbitals seem to mix, which tends to be too high."]}, "run_times": ["HSE06 relaxation and search for lower electronic states in our DFT code, 3 runs (216 atoms): 14 to 20 s each on one H100.", "HSE06 in our DFT code: both charges' relaxations, the points of both curves, and the searches for lower electronic states (216 atoms): 114 s on one H100.", "HSE06 relaxation of the perfect supercell, and band edges in the primitive cell, in our DFT code (216 atoms): 10 s on one H100.", "HSE06 electron–phonon couplings with the band edges in our DFT code (216 atoms): 82 s on one H100.", "DD-r²SCAN in our DFT code: both charges' relaxations, the points of both curves, and the searches for lower electronic states (216 atoms): 156 s on one H100.", "DD-r²SCAN relaxation of the perfect supercell, and band edges in the primitive cell, in our DFT code (216 atoms): 12 s on one H100.", "HISS in our DFT code: both charges' relaxations, the points of both curves, and the searches for lower electronic states (216 atoms): 211 s on one H100.", "HISS relaxation of the perfect supercell, and band edges in the primitive cell, in our DFT code (216 atoms): 22 s on one H100.", "r²SCAN in our DFT code: both charges' relaxations, the points of both curves, and the searches for lower electronic states (216 atoms): 430 s on 32 vCPUs (AMD EPYC 9755).", "r²SCAN relaxation of the perfect supercell, and band edges in the primitive cell, in our DFT code (216 atoms): 12 s on 32 vCPUs (AMD EPYC 9755)."]}